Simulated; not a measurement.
{"molecule": "RhCp(CO)(NMe3)", "what": "The cross section and rate for the ionisation of carbonyl(cyclopentadienyl)(trimethylamine)rhodium by electrons, with its polarisability, in the gas", "formula": "C9H14NORh", "ligands": {"Cp": "cyclopentadienyl", "CO": "carbonyl", "NMe3": "trimethylamine"}, "about": "Each species is calculated as one molecule in vacuum, in its lowest form found. Molecules are chosen to fill series, and some have never been made.", "series": ["The ions of MCp(CO)(NMe3), in the gas", "The ions of RhCp(CO)L (L neutral), in the gas"], "method": {"structure": "The lowest form found of the neutral, a singlet, from starts that the learned potential OrbMol-v2 proposed. It was relaxed in ωB97X-D3(BJ), in PySCF.", "cross_section": "The binary-encounter-Bethe (BEB) model of Kim and Rudd (Phys. Rev. A 50, 3954), a formula with no fitted constant, on the binding and kinetic energies of Hartree–Fock orbitals from PySCF 2.15.1. Those are in def2-TZVP. The level with the largest share (87%) of the orbital that ωB97X-D3(BJ)'s ion lacks is moved to ωB97M-V's vertical ionisation energy, as is any that lies above that, and the others keep Hartree–Fock's energies, which are often too deep. The rates depend strongly on those levels, so they're rougher than the peak. It's the total over all the ions that a collision gives, but leaves out excitation followed by autoionisation. Orbitals of like energies are listed together. Atoms beyond Ne have that basis uncontracted, and SBKJC core potentials, after Huo and Kim (Chem. Phys. Lett. 319, 576). Ionisation from those cores is left out.", "on_G₀W₀'s_levels": "The same sum, on ωB97X-D3(BJ)'s orbitals in that basis, with their binding energies from PySCF's G₀W₀ (density-fitted, by analytic continuation), and with no level moved. Each estimates a band of the photoelectron spectrum, without spin–orbit coupling, though beyond about 20 eV a real band often breaks up into satellites. Levels that DFT puts deeper than 40 eV only keep DFT's energies, and are marked so. A level's make-up is Löwdin's, in the free atoms' orbitals.", "dipole_and_polarisability": "ωB97M-V without its VV10 term, in PySCF, with all electrons in x2c-TZVPPall and diffuse functions. The polarisability is the electronic part alone, from the dipole in small static fields."}, "checks_against_measurements": ["On 1 measured peak cross section of a transition metal's compound, BEB on Hartree–Fock's levels is off by 0.30 Å² (2.0%), but that is too few to judge. BEB on G₀W₀'s levels is off by 9.7%.", "The rates, and the cross sections away from the peak, aren't checked.", "On 23 measured first photoelectron bands of transition metals' compounds (mostly closed shells), G₀W₀ is off by a mean of 0.25 eV (2.6%) and at most 0.7 eV, which passes the limit of 5% that was set beforehand. Their deeper levels aren't checked.", "On 16 measured polarisabilities (of hydrides, halides, three metallocenes and OsO4), ωB97M-V is off by a mean of 0.31 Å³ (3.6%), which passes the limit of 6% that was set beforehand, as do its trends. It had no case like this one, so this counts as unchecked."], "vertical_ionisation_energy_eV": {"ωB97M-V": 6.28, "PBE0-D3(BJ)": 6.19, "r²SCAN-D4": 6.16, "B2GP-PLYP-D3(BJ)": 6.35}, "Hartree–Fock_orbitals_[binding_eV,kinetic_eV,electrons]": [[6.8, 44.0, 2, "moved to the ionisation energy"], [8.9, 48.7, 2], [9.1, 50.6, 2], [10.1, 70.5, 2], [10.8, 68.5, 2], [10.9, 55.7, 2], [12.3, 44.0, 2], [13.9, 32.2, 2], [14.0, 36.5, 4], [14.3, 35.4, 4], [14.6, 33.8, 2], [14.7, 29.9, 2], [15.1, 34.4, 2], [15.6, 29.3, 4], [16.4, 50.8, 4], [17.0, 51.0, 2], [17.9, 31.5, 4], [18.8, 27.9, 4], [19.8, 35.7, 4], [21.0, 66.0, 2], [22.9, 38.6, 2], [25.8, 41.1, 4], [26.5, 36.8, 4], [31.5, 38.2, 2], [34.4, 46.4, 2], [39.7, 76.7, 2], [63.3, 64.8, 6], [100.7, 43.2, 2], [306.2, 436.0, 18], [424.8, 602.0, 2], [560.8, 794.4, 2]], "BEB_cross_section_Å²": {"8 eV": 0.552, "10 eV": 1.4, "12 eV": 2.72, "15 eV": 5.07, "20 eV": 10.7, "30 eV": 19.8, "50 eV": 27.7, "70 eV": 29.7, "100 eV": 29.3, "200 eV": 23.7, "500 eV": 14.2, "1000 eV": 8.64}, "its_peak": {"eV": 78, "Å²": 29.8}, "BEB_rate_coefficient_for_Maxwellian_electrons_m³_per_s": {"kT = 2 eV": {"value": 1.8e-15, "with_the_methods'_highest_and_lowest_ionisation_energies": [1.8e-15, 1.9e-15]}, "kT = 3 eV": {"value": 9.2e-15, "with_the_methods'_highest_and_lowest_ionisation_energies": [9e-15, 9.5e-15]}, "kT = 5 eV": {"value": 4.5e-14, "with_the_methods'_highest_and_lowest_ionisation_energies": [4.5e-14, 4.6e-14]}, "kT = 10 eV": {"value": 2.1e-13, "with_the_methods'_highest_and_lowest_ionisation_energies": [2.1e-13, 2.1e-13]}}, "on_G₀W₀'s_levels": {"G₀W₀_levels_[binding_eV,kinetic_eV,electrons,make-up]": [[6.2, 53.0, 2, "54% C 2p, 38% Rh 4d"], [7.1, 64.0, 2, "78% Rh 4d"], [7.9, 69.2, 2, "87% Rh 4d"], [8.7, 66.7, 2, "72% Rh 4d"], [8.8, 39.6, 2, "68% C 2p"], [9.5, 49.1, 2, "50% C 2p, 43% Rh 4d"], [11.1, 44.5, 2, "38% N 2p, 22% C 2p"], [12.8, 36.8, 6, "75% C 2p"], [13.3, 36.2, 2, "53% C 2p, 29% H 1s"], [13.4, 33.8, 4, "62% C 2p, 22% H 1s"], [13.7, 35.5, 2, "66% C 2p, 26% H 1s"], [13.8, 31.1, 2, "57% C 2p, 39% H 1s"], [14.4, 35.1, 2, "52% C 2p, 27% H 1s"], [14.5, 47.4, 4, "50% O 2p, 37% C 2p"], [14.6, 31.4, 2, "56% C 2p, 31% H 1s"], [14.6, 53.7, 2, "28% C 2p, 28% O 2p"], [16.6, 32.5, 4, "48% C 2p, 22% H 1s"], [16.9, 31.4, 2, "44% C 2p, 21% N 2p"], [17.2, 26.8, 2, "54% C 2p, 29% H 1s"], [17.6, 36.1, 2, "47% C 2p, 25% C 2s"], [17.6, 42.2, 2, "40% C 2p, 25% C 2s"], [17.7, 56.3, 2, "28% O 2p, 25% C 2s"], [20.5, 39.6, 2, "35% H 1s, 24% C 2s"], [22.1, 42.0, 4, "55% C 2s, 29% C 2p"], [23.5, 37.9, 4, "47% C 2s, 30% H 1s"], [26.5, 38.9, 2, "63% C 2s, 25% C 2p"], [29.4, 47.3, 2, "44% N 2s, 25% C 2s"], [33.0, 77.8, 2, "58% O 2s"], [55.3, 65.3, 4, "99% Rh 4p", "DFT's"], [56.3, 64.8, 2, "97% Rh 4p", "DFT's"], [89.0, 43.8, 2, "96% Rh 4s", "DFT's"], [280.2, 435.5, 18, "99% C 1s", "DFT's"], [393.9, 601.5, 2, "100% N 1s", "DFT's"], [523.8, 793.7, 2, "100% O 1s", "DFT's"]], "BEB_cross_section_Å²": {"8 eV": 0.689, "10 eV": 2.25, "12 eV": 4.13, "15 eV": 7.63, "20 eV": 14.8, "30 eV": 25.3, "50 eV": 33.7, "70 eV": 35.5, "100 eV": 34.6, "200 eV": 27.6, "500 eV": 16.3, "1000 eV": 9.9}, "its_peak": {"eV": 74, "Å²": 35.5}, "BEB_rate_coefficient_for_Maxwellian_electrons_m³_per_s": {"kT = 2 eV": 2.6e-15, "kT = 3 eV": 1.3e-14, "kT = 5 eV": 6.3e-14, "kT = 10 eV": 2.7e-13}, "agreement": "Its first level, at 6.21 eV, is 1% below ωB97M-V's vertical ionisation energy without its spin–orbit shift. Its peak is 19% above that on Hartree–Fock's levels, and its rate at kT = 3 eV is 45% above theirs."}, "in_ωB97M-V": {"dipole_moment_D": 4.12, "mean_polarisability_Å³": 22.2}, "atoms_in_ωB97X-D3(BJ)_Å": "Rh 0.000 0.000 0.000; C 0.295 2.165 0.714; C -1.026 1.644 0.971; C -0.931 0.640 2.002; C 0.437 0.425 2.240; C 1.196 1.370 1.442; H 0.544 2.983 0.041; H -1.954 2.060 0.579; H -1.764 0.112 2.464; H 0.859 -0.290 2.946; H 2.281 1.479 1.453; C -1.079 -0.338 -1.427; O -1.756 -0.563 -2.337; C 1.923 -1.325 -1.921; N 1.362 -1.588 -0.582; C 2.472 -1.659 0.385; C 0.665 -2.888 -0.593; H 1.115 -1.298 -2.662; H 2.424 -0.348 -1.918; H 2.647 -2.114 -2.201; H 3.004 -0.699 0.401; H 2.071 -1.859 1.386; H 3.178 -2.463 0.107; H 0.232 -3.074 0.398; H -0.148 -2.867 -1.329; H 1.368 -3.704 -0.850", "run_times": ["ωB97X-D3(BJ) relaxations of a neutral species, with its vibrations, and its single points in four functionals and with spin–orbit coupling, and its ions at that structure, its Hartree–Fock orbitals and its dipole in small fields, in PySCF (26 atoms): 1,947 s on 16 vCPUs (AMD EPYC).", "ωB97X-D3(BJ) single points of a neutral and its cation, with the neutral's Hartree–Fock orbitals and G0W0 levels, in PySCF (26 atoms): 381 s on 16 vCPUs (Intel Xeon)."]}